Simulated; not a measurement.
{"formula": "Eu2Co12P7", "space_group": "P-6", "property": "magnetic moments under pressure", "method": {"name": "r²SCAN, from cells of slightly less and more volume with the shape and atoms relaxed, at 0 K", "program": "dft", "known_error": "In our tests of r²SCAN on three strongly magnetic metals, the net moment's fall with pressure was within 12% of the measured one in two of them, but three times too small in YFe₂, and in 29 crystals whose d ln m/d ln V was 1 or more, another meta-GGA found no magnetic order in half, and typically differed by a factor of two in the rest."}, "notes": ["The remaining notes are on the crystal's structure and ground state.", "r²SCAN puts Eu's filled 4f levels too high, which narrows the gap of a compound of divalent Eu or closes it, and its volume can be 5% too small. It also binds trivalent Eu too weakly, by about 0.6 eV for each Eu atom beyond its usual error, in our test against measurement. r²SCAN puts the magnetic metals Cr, Fe and Co too low in energy beside many of their compounds, so one that has been made can seem unstable, most of all where that element is among its competing phases.", "r²SCAN can give a metal moments that are too large, or that the real one lacks, and can choose the wrong order."], "caution": "The crystal's structure or ground state is in some doubt; see the notes after the results.", "structure": {"cell": {"a": 8.972, "c": 3.639}, "sites": [["Eu", "1a", 0, 0, 0], ["Eu", "1d", "1/3", "2/3", 0.5], ["Co", "3j", 0.0912, 0.3904, 0], ["Co", "3j", 0.395, 0.2161, 0], ["Co", "3k", 0.0495, 0.7625, 0.5], ["Co", "3k", 0.5494, 0.1265, 0.5], ["P", "1e", "2/3", "1/3", 0], ["P", "3j", 0.0774, 0.636, 0], ["P", "3k", 0.2665, 0.0426, 0.5]], "relaxed_in": "r²SCAN", "starting_structure": "a calculated one from the Materials Project"}, "values": {"log_moment_slope_with_log_volume": 0.46, "hydrostatic_bulk_modulus_GPa": 182}, "ground_state": {"method": "r²SCAN", "program": "dft", "energy_above_hull_meV_per_atom": 3, "magnetic_order": "ferromagnetic", "kind_of_order_is_decided_in_this_method": false}, "notes_on_the_results": {"notes": ["With 2% less and more volume (steps of 0.02 in ln V), and the shape and atoms relaxed, in the same magnetic order, the pressure changes by +3.84 and −3.45 GPa, which is a bulk modulus of 182 GPa. Each 1% of volume changes a by 0.31% and c by 0.38%.", "The integral of the spin density's size, which is 1.13 μB per atom, changes by −0.91% when squeezed and by +0.92% when stretched, so d ln m/d ln V is 0.46. The net moment changes by −0.131 and +0.124 μB per formula unit.", "The remaining notes are on the crystal's structure and ground state.", "The magnetic order is undecided, since the lowest states are too close to rank with confidence."]}, "run_times": {"this_property": ["r²SCAN relaxation in a fixed cell, 5 runs (21 atoms, 504 k-points, spin-polarised): from 73 s (3 steps) to 4.5 min (4 steps) on 16 vCPUs, summing to 16 min."]}}